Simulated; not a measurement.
{"formula": "Y7Zn", "space_group": "P4/mmm", "property": "electron–phonon coupling and superconductivity", "method": {"name": "An attempt at harmonic phonons and their coupling to the electrons by linear response in r²SCAN, without spin–orbit coupling, and then at the isotropic Eliashberg equations, with an assumed μ* of 0.13, the conventional value (arXiv:cond-mat/9604124), which we take at the phonons' root mean square energy", "program": "dft", "known_error": "In our tests on 39 superconductors it gave 0.3 to 5.5 times the measured transition temperature, and typically 1.3 times, on 20 its λ was typically 1.5 times the value inferred from experiment, and a few metals that hardly superconduct, or don't, got transitions of up to 12 K."}, "notes": ["Spin fluctuations are left out, and if they are strong here they would lower the transition, or remove it."], "caution": "Some of these results are doubtful; see the notes after them.", "structure": {"cell": {"a": 3.604, "c": 18.958}, "sites": [["Y", "1a", 0, 0, 0], ["Y", "2g", 0, 0, 0.2699], ["Y", "2h", 0.5, 0.5, 0.1362], ["Y", "2h", 0.5, 0.5, 0.4075], ["Zn", "1b", 0, 0, 0.5]], "relaxed_in": "r²SCAN", "starting_structure": "a calculated one from the Alexandria database"}, "values": {"electron_phonon_coupling_lambda": null, "superconducting_temperature_K": null}, "ground_state": {"method": "r²SCAN", "program": "dft", "energy_above_hull_meV_per_atom": 41, "magnetic_order": "antiferromagnetic"}, "notes_on_the_results": {"notes": ["No value is given. The ground state has moments, which a run in PBEsol didn't keep, and this calculation is of the crystal without them.", "The run's numbers follow all the same. They may be far off.", "The DFT code relaxed the crystal again in r²SCAN, where its volume is 0.3% smaller. Linear response gave its harmonic phonons and their coupling to the electrons, on a mesh that stands for a supercell 14 Å wide. The electrons' smearing of 0.4 eV, with which the phonons were calculated, can hide a weak charge-density wave. For the sums over the Fermi surface, the phonons and their coupling were interpolated onto a much denser mesh.", "Coupling: λ = 0.79, with 1.58 states per eV per atom at r²SCAN's Fermi level. The density of states is averaged over much less than 0.1 eV, and a mean over that range differs from it. The phonons that couple have a logarithmic mean of 10.0 meV and a root mean square of 11.4 meV, so λ⟨ω²⟩ = 103 meV². That product goes inversely as the mass of the atoms that move, so it weighs light atoms most, and compares the strength of scattering only between crystals of like masses. The highest phonon is 20.3 meV.", "Phonons under 10.2 meV give half of λ. By wavevector, the 43% of the zone that couples most strongly gives half. The three lowest of the 24 branches give 22%. By the atoms that move, Y gives 0.70 and Zn gives 0.09.", "Transition: the isotropic Eliashberg equations give 4.1 K with an assumed repulsion of μ* = 0.13 at the phonons' root mean square energy, 5.3 K with 0.10 and 3.1 K with 0.16. McMillan's formula gives 4.3 K, and Allen and Dynes's 4.5 K.", "The anisotropic equations, which let the gap vary over the Fermi surface as it can in a clean crystal, and follow the density of states away from the Fermi level, give 4.4 K. At a quarter of that temperature, the middle 90% of the states at the Fermi level have gaps of 0.63 to 0.78 meV, a spread of 22% of their mean.", "The coupling makes the electrons 1 + λ = 1.79 times as heavy, and with that their heat capacity over the temperature is γ = 53.53 mJ/(mol K²) per formula unit. The bands alone give a plasma energy of E = 2.8 eV and a Fermi speed of v = 0.24 × 10⁶ m/s, in the mean over directions. Without defects, the London penetration depth is then ħc√(1 + λ)/E = 95 nm. Mitrović's fit gives a superconducting gap of Δ = 0.653 meV for the isotropic transition, and so a coherence length of ħv/(πΔ(1 + λ)) = 42.9 nm.", "With an eighth of the points on the mesh for the Fermi surface, λ comes out within 1%, and the transition within 0.1 K. The density of states on the mesh for the Fermi surface is 7% above the converged one, so λ is probably about as much too high. The figure that is given for the states at the Fermi level is the converged one, and not the mesh's. There were 2 runs, in which the phonons' mesh, the k-points and the Fermi surface's mesh stood for supercells of the following widths. At 14, 29 and 86 Å, the Fermi surface wasn't well resolved, and λ was 0.79. The run at 14, 29 and 115 Å gave this result. The phonons' own mesh wasn't refined. At q = (0, 0, 0.5), q = (0.5, 0, 0.5) and q = (0.5, 0.5, 0.5) in the reciprocal axes of the cell that is given, where a distortion would double the primitive cell, the phonons are merely interpolated, so an instability there could be missed.", "The remaining notes are on the crystal's structure and ground state.", "DFT often gives a metal weak moments that the real one lacks, so this one's may not be real.", "In its magnetic order, a distortion shifts atoms by up to 0.02 Å, which is averaged out in the structure that is given."]}, "run_times": {"this_property": ["r²SCAN single point, 2 runs (8 atoms): 11 s (50 k-points) and 28 s (392 k-points) on 4 vCPUs (Intel Xeon).", "r²SCAN relaxation (8 atoms, 162 k-points, 4 steps): 30 s on 4 vCPUs (Intel Xeon).", "r²SCAN DFPT electron–phonon coupling with its ground state, Boltzmann resistivity and Eliashberg equations, 2 runs (8 atoms, 128 k-points, 16-point q-mesh): 9.9 min (8,192-point fine k- and q-mesh) and 11 min (3,456-point fine k- and q-mesh) on 60 vCPUs (AMD EPYC).", "Together these used 21 vCPU-hours."]}}